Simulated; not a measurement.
{"formula": "BiScV2O8", "space_group": "P-3m1", "property": "orbital make-up of the electronic states", "method": {"name": "r²SCAN, with Löwdin's projections of the states", "program": "our DFT code", "known_error": "In our tests on 61 crystals, our DFT code and VASP agreed within 0.05 eV on a centre and 1 point on a share nine times in ten, but another choice of orbitals often changes a share by 10 to 60% of itself, and typically moves a centre by 0.1 eV, or by 0.3 for an early metal's d and 0.7 for a metal's p."}, "notes": ["Our DFT code projects the states on free atoms' orbitals, made orthogonal by Löwdin's method, and our own script averages over energy, so counts and shares are approximate.", "A shell's centre is the mean energy of the middle 80% of its filled states, over all its element's atoms, and its marks are the means around their 10% and 90% points. Its count includes its share of the bonds, so a formally empty shell has one too.", "What a shell has below the lowest energy that is counted, as in the 2s bands of N, O and F, is left out, so its count can be short.", "Energies are from the valence-band top, and states are counted down to −12 eV, or −17 for Bi 6s. A shell may have gaps between its marks, so its centre is a mean and needn't be a level. Weight in a distant band can pull a mark far out, and the centre too.", "The shares of the highest filled and the lowest empty state are means over any states that are degenerate with them. Those within 0.3 eV can differ, since a flatter band nearby can outweigh that state.", "The rest of the states lies in shells that aren't named, such as most elements' outer s, or in no orbital, as between the atoms. Most metals' empty p shells aren't projected on, so their neighbours' counts and shares take in part of that weight.", "The d shell of Sc is wide enough to take in part of the neighbours' states, so its weight in the filled states can be too high.", "These states are calculated without spin–orbit coupling, which would split Bi 6p.", "The remaining notes are on the crystal's structure and ground state.", "With spin–orbit coupling a gap in r²SCAN is usually too narrow, so it needn't be nearer the real one than the gap without."], "structure": {"cell": {"a": 5.624, "c": 6.443}, "sites": [["Bi", "1a", 0, 0, 0], ["Sc", "1b", 0, 0, 0.5], ["V", "2d", "1/3", "2/3", 0.2072], ["O", "2d", "1/3", "2/3", 0.9558], ["O", "6i", 0.1615, 0.8385, 0.2845]], "relaxed_in": "r²SCAN", "starting_structure": "a calculated one from the Alexandria database"}, "values": {"filled_shells": {"Bi 6s": {"electrons_per_atom": 1.8, "centre_eV": -8.3, "lower_mark_eV": -9.5, "upper_mark_eV": -1.1}, "Bi 6p": {"electrons_per_atom": 1.1, "centre_eV": -3.96, "lower_mark_eV": -4.9, "upper_mark_eV": -1.9}, "Sc 3d": {"electrons_per_atom": 1.1, "centre_eV": -3.2, "lower_mark_eV": -4.4, "upper_mark_eV": -1.3}, "V 3d": {"electrons_per_atom": 2.9, "centre_eV": -3.27, "lower_mark_eV": -4.3, "upper_mark_eV": -1.9}, "O 2p": {"electrons_per_atom": 4.8, "centre_eV": -2.35, "lower_mark_eV": -4.1, "upper_mark_eV": -0.8}}, "shares_within_0.3_eV_of_the_valence_band_top_percent": {"O 2p": 86, "Bi 6s": 10, "V 3d": 1, "Sc 3d": 1, "the rest": 2}, "shares_within_0.3_eV_of_the_conduction_band_bottom_percent": {"V 3d": 57, "Bi 6p": 28, "O 2p": 11, "Sc 3d": 2, "the rest": 2}, "shares_of_the_highest_filled_state_percent": {"O 2p": 88, "Bi 6s": 10, "V 3d": 1, "the rest": 1}, "shares_of_the_lowest_empty_state_percent": {"V 3d": 61, "Bi 6p": 27, "O 2p": 8, "Sc 3d": 3, "the rest": 1}}, "ground_state": {"method": "r²SCAN", "program": "our DFT code", "energy_above_hull_meV_per_atom": 84, "magnetic_order": "none"}, "notes_on_the_results": {"notes": ["The remaining notes are on the crystal's structure and ground state.", "Without spin–orbit coupling, a wide gap in r²SCAN of an oxide of Bi is typically within about 10% of the measured edge of absorption."]}, "run_times": {"this_property": ["Our DFT code, r²SCAN single point with density of states (12 atoms, 100 k-points, 1,296-point k-mesh for the density of states): 11 s on 16 vCPUs (AMD EPYC)."]}}